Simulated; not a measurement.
{"formula": "Y2MgS4", "space_group": "Fd-3m", "property": "point defect", "of": {"defect": "Cl on S's site"}, "method": {"name": "HSE06 supercell at one k-point, with the atoms held where r²SCAN left them after a search in PBEsol, and corrected for its size", "program": "VASP 6.6.1, with our DFT code for the band gap and the permittivities, and pydefect 0.10.1 for the correction"}, "notes": ["Charges from +1 to −1 were calculated, in a supercell of 56 atoms whose images lie 11.1 Å apart. There, at one mean-value k-point, away from Γ, VASP relaxed ten defect structures with PBEsol, and then, with r²SCAN, the best at each charge that the defect held. A relaxation stops, often at its first step in the second functional, once it is predicted to gain under 4 meV more in the first or 8 meV in the second, and that gain is counted. One that runs out of steps may have up to 50 meV left. The size correction (after Kumagai and Oba) uses a static permittivity of 11.8.", "Only the nearest neighbours are listed, so longer bonds may be left out.", "The remaining notes are on the crystal's structure and ground state.", "The gap in r²SCAN is typically 20 to 30% too narrow, by our tests."], "caution": "Some of these results are doubtful; see the notes after them.", "structure": {"origin_choice": 2, "cell": {"a": 11.141}, "sites": [["Y", "16c", 0, 0, 0], ["Mg", "8b", 0.375, 0.375, 0.375], ["S", "32e", 0.2456, 0.2456, 0.2456]], "relaxed_in": "r²SCAN", "starting_structure": "a calculated one from the Materials Project"}, "values": {"host_band_gap_eV": 2.78, "stable_charges": [1, 0], "further_charges_may_be_stable": true, "transition_levels": [{"charges": "+1/0", "above_valence_band_eV": 2.74, "below_conduction_band_eV": 0.04, "kind": "shallow donor"}]}, "ground_state": {"method": "r²SCAN", "program": "our DFT code", "energy_above_hull_meV_per_atom": 11, "magnetic_order": "none"}, "notes_on_the_results": {"notes": ["VASP then ran HSE06 on two of the defect's structures and on the perfect cell, with the atoms held. Those are the states that were stable in r²SCAN or might become so, and the hybrid hasn't tested any other charge. The valence-band top is the perfect cell's highest level, moved by r²SCAN's step from its k-point to the true top, and the gap of 2.8 eV is HSE06's by our DFT code.", "As the Fermi level rises through the gap, the defect's charge goes from +1 to 0. (+1/0) is shallow: no deeper state of its electron was found, and a hydrogen-like model with a calculated band mass of 0.46 free-electron masses binds it by roughly 0.045 eV. No negative state was found to be stable in the gap.", "Counting from the valence-band top, the study from r²SCAN's energies, in the same gap, has (+1/0) shallow, about 0.045 eV from the conduction-band bottom by a hydrogen-like model.", "At a charge of +1, it has 1 Mg at 2.68 Å and 3 Y at 2.91 Å, where S had 1 Mg at 2.50 Å and 3 Y at 2.74 Å.", "In HSE06 some of the charge is in a band at a charge of 0, so that state is left out.", "At a charge of −1 the extra electrons spread widely from each of the search's usual starting structures that settled in PBEsol, whose conduction band lies too low. So four distorted starting structures were relaxed again at a k-point where that band lies 0.67 eV higher. None gave a settled structure with those electrons localised in the gap. A DX centre isn't ruled out.", "These further numbers aren't settled. A state at a charge of 0 isn't counted, since some of the charge is in a band. If it is counted, then by HSE06's own states, at +1 and 0, (+1/0) lies 0.17 eV inside the conduction band. The energy of so spread an electron depends on the cell. At its one k-point, the perfect crystal's lowest empty level lies 0.42 eV above the conduction-band bottom, and the electron gains up to 0.09 eV by exchange with itself.", "A shallow level's depth isn't the hybrid's own, since the model takes its mass and permittivity from the study in r²SCAN. HSE06 often makes so wide a gap too narrow, by a few tenths of an eV or, in the widest, by over 2 eV, so levels may lie further from one edge or both than is given, and one just inside the true gap may be missed."], "on_the_method": {"known_error": "Twenty donors' levels were 0.13 eV from measured ones on average, but the eight deeper than 0.1 eV were 0.3 off and the worst 1.2."}}, "run_times": {"this_property": ["Our DFT code, r²SCAN single point (14 atoms, 3×3×3 k-mesh): 5 s on 4 vCPUs (Intel Xeon).", "Our DFT code, HSE06 single point (14 atoms, 3×3×3 k-mesh): 12 s on 16 vCPUs (AMD EPYC).", "Our DFT code, r²SCAN single point with band energies (14 atoms, 4×4×4 k-mesh, bands at 4 k-points): 7 s on 4 vCPUs (Intel Xeon).", "Our DFT code, r²SCAN DFPT Γ-point phonons, permittivity and Born charges with their ground state (14 atoms, 4×4×4 k-mesh, further k-points of its own for the field's response): 35 s on 16 vCPUs (AMD EPYC).", "pydefect, finite-size charge corrections, 10 runs: 2 to 3 s each on 4 vCPUs (AMD EPYC), summing to 28 s.", "Its runs, timed or not, include those on the perfect crystal, and the semilocal search for the defect's structures."]}}